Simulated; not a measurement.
{"formula": "Ca2Au4Al5", "space_group": "Fmmm", "property": "relaxed structure and formation energy", "method": {"name": "r²SCAN", "program": "our DFT code", "known_error": "On alloys and other crystals with few anions or none in our tests, it missed measured formation enthalpies by 0.05 eV per atom and volumes by 1.5% on average. Its competing phases and elements may have used any of our builds. Put on one zero, their energies agreed within 0.13 meV per atom in nine of ten, but about one magnetic run in fifty ended in another state."}, "notes": ["A learned potential took the relaxation's first steps, and DFT finished it. No distortion of lower symmetry was looked for, except any that an order of spins or orbitals brings, so the crystal may be unstable against one.", "The values with spin–orbit coupling rest on a further run, with no atom moved. All the others leave it out. In our tests on six compounds, our DFT code and VASP differed by 0.01 eV per atom on average in the coupling's effect on the formation energy.", "The hull is built from a list of measured and predicted phases of these elements, in the same method. Most of those were relaxed by a learned potential and then loosely by DFT, which in a few left the potential's cell as it was.", "In our tests the cohesive energies of 22 transition metals missed by 0.4 eV per atom on average, and a compound carries its elements' errors in proportion.", "The states at the Fermi level are averaged over about 0.1 eV.", "A label such as Al1 counts that element's sites, in the structure's order.", "The formation energy is relative to fcc Ca, fcc Au and fcc Al.", "Our list of phases has no other structure of this formula, so none was compared."], "structure": {"cell": {"a": 5.487, "b": 9.595, "c": 16.627}, "sites": [["Ca", "8i", 0, 0, 0.3757], ["Au", "16m", 0, 0.1596, 0.131], ["Al", "4a", 0, 0, 0], ["Al", "8e", 0.25, 0.25, 0], ["Al", "8f", 0.25, 0.25, 0.25]], "relaxed_in": "r²SCAN", "before_relaxation": {"source": "a calculated one from the Alexandria database", "space_group": "Fmmm", "cell": {"a": 5.535, "b": 9.683, "c": 16.725}, "sites": [["Ca", "8i", 0, 0, 0.3772], ["Au", "16m", 0, 0.158, 0.1313], ["Al", "4a", 0, 0, 0], ["Al", "8e", 0.25, 0.25, 0], ["Al", "8f", 0.25, 0.25, 0.25]]}}, "values": {"formation_energy_eV_per_atom": -0.586, "energy_above_hull_meV_per_atom": 79, "cohesive_energy_eV_per_atom": 3.84, "band_gap_eV": 0.0, "states_at_fermi_level_per_eV_per_atom": 0.27, "unenhanced_sommerfeld_coefficient_mJ_per_K2_per_mol_of_atoms": 0.63, "density_g_per_cm3": 7.61, "volume_Å3_per_atom": 19.9, "magnetic_order": "none", "formation_energy_with_spin_orbit_eV_per_atom": -0.608, "band_gap_with_spin_orbit_eV": 0.0, "states_at_fermi_level_with_spin_orbit_per_eV_per_atom": 0.26, "dimensions_of_bonding": 3, "is_polar": false, "nearest_neighbours_Å": {"Au–Al": 2.56, "Ca–Au": 3.14}, "neighbours": {"Ca": "6 Au (4 at 3.14 and 2 at 3.27 Å) and 10 Al (2 at 3.44, 4 at 3.45 and 4 at 3.46 Å)", "Au": "5 Al (2 at 2.56, 1 at 2.66 and 2 at 2.72 Å), 3 Au (1 at 3.06 and 2 at 3.25 Å) and 3 Ca (2 at 3.14 and 1 at 3.27 Å)", "Al1": "4 Au at 2.66 Å, 4 Al at 2.76 Å and 4 Ca at 3.44 Å [icosahedron]", "Al2": "4 Au at 2.72 Å, 4 Al (2 at 2.74 and 2 at 2.76 Å) and 4 Ca at 3.45 Å [icosahedron]", "Al3": "4 Au at 2.56 Å, 2 Al at 2.74 Å and 4 Ca at 3.46 Å"}, "lowest_mixture_of_other_formulas": [{"formula": "Ca4Au9Al13", "space_group": "P-6m2", "share_of_atoms": 0.591, "formation_energy_eV_per_atom": -0.639, "structure_is_by_analogy": true}, {"formula": "CaAu2Al2", "space_group": "P4/nmm", "share_of_atoms": 0.284, "formation_energy_eV_per_atom": -0.689, "structure_is_by_analogy": true}, {"formula": "Ca3Au4Al4", "space_group": "Immm", "share_of_atoms": 0.125, "formation_energy_eV_per_atom": -0.736, "structure_is_from": "Alexandria"}], "energy_above_that_mixture_meV_per_atom": 79}, "notes_on_the_results": {"notes": ["No lower state came from starting with parallel spins."]}, "run_times": {"relaxation_and_ground_state": ["The learned potential PET-MAD, first guess at the structure, which DFT may not use (11 atoms): 13 s on 4 vCPUs (AMD EPYC).", "Our DFT code, r²SCAN single point, 5 runs (11 atoms): from 18 s (192 k-points, light settings) to 34 s (405 k-points) on 4 vCPUs (Intel Xeon), summing to 2.2 min.", "Our DFT code, r²SCAN relaxation (11 atoms, 192 k-points, 6 steps): 10 s on 16 vCPUs (Intel Xeon).", "Our DFT code, r²SCAN single point with band energies (11 atoms, 192 k-points, bands at 200 k-points): 18 s on 16 vCPUs (Intel Xeon).", "Our DFT code, r²SCAN single point with density of states (11 atoms, 81 k-points, 648-point k-mesh for the density of states): 11 s on 16 vCPUs (Intel Xeon).", "Our DFT code, r²SCAN+SOC single point with density of states (11 atoms, 81 k-points, 648-point k-mesh for the density of states): 57 s on 16 vCPUs (Intel Xeon).", "Together these used 35 vCPU-minutes."]}}